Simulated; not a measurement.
{"material": "amorphous Ge₉Se₈₃S₈", "nominal_atomic_percent": {"Ge": 9.0, "S": 8.0, "Se": 83.0}, "how_its_cells_were_made": "A learned potential (a NEP) cooled 6 melts of about 100 atoms (starting temperature 1200 K) at 0.7 K/ps, under 0.3 GPa, and another, PET-MAD, annealed them. VASP, in r²SCAN+rVV10 without spin, then relaxed each glass's atoms and volume at 0 K. The melts were cooled under a load, which was chosen to bring six trial glasses near their measured densities. So fast a quench leaves more disorder than a real glass has, and the composition may really crystallise or unmix.", "cell": "Number 6 of 6. One cell's values scatter about the glass's.", "atoms_in_the_cell": {"Ge": 9, "S": 8, "Se": 83}, "structure": {"method": "A learned potential's quench, last relaxed in r²SCAN+rVV10 by our DFT code.", "cubic_cell_side_angstrom": 14.498, "positions_angstrom": {"Ge": [[6.43, 6.92, 4.26], [1.6, 2.99, 7.27], [4.31, 4.77, 5.94], [8.0, 12.15, 13.17], [10.71, 12.62, 0.81], [1.19, 1.53, 14.5], [9.42, 0.88, 13.51], [13.13, 12.11, 9.26], [11.0, 14.25, 8.37]], "S": [[6.24, 5.59, 9.49], [9.73, 6.91, 12.53], [6.12, 10.94, 12.97], [0.28, 14.41, 4.82], [3.83, 6.08, 14.02], [10.46, 2.68, 10.29], [11.16, 13.95, 13.56], [8.62, 11.88, 0.81]], "Se": [[6.86, 6.68, 0.47], [2.22, 6.29, 12.57], [5.25, 6.89, 6.31], [10.15, 11.86, 4.09], [8.42, 8.6, 8.07], [1.61, 2.88, 4.88], [6.81, 1.96, 1.32], [14.23, 4.25, 8.03], [11.5, 12.08, 7.51], [8.1, 7.98, 11.48], [11.58, 7.02, 11.2], [12.72, 10.62, 11.08], [7.41, 14.41, 12.75], [13.54, 3.88, 11.67], [5.5, 0.1, 9.81], [3.76, 11.44, 1.31], [14.08, 0.45, 1.38], [8.71, 7.54, 4.59], [3.84, 1.87, 2.21], [3.39, 0.7, 0.22], [3.59, 4.0, 8.07], [9.22, 6.3, 1.27], [7.55, 0.04, 4.12], [12.88, 4.94, 4.87], [0.14, 9.26, 8.4], [9.4, 2.65, 6.38], [12.25, 10.8, 0.76], [9.16, 2.06, 1.09], [10.02, 2.94, 12.51], [6.39, 8.81, 1.18], [1.36, 9.03, 14.27], [1.29, 9.15, 4.99], [0.07, 12.36, 4.12], [6.26, 4.82, 3.11], [2.89, 7.45, 10.59], [8.87, 14.37, 9.43], [8.22, 9.44, 5.88], [11.43, 1.81, 7.21], [13.51, 3.95, 1.55], [4.39, 3.93, 13.37], [12.97, 5.9, 12.71], [3.85, 13.14, 6.76], [12.72, 14.31, 10.04], [11.08, 9.18, 14.01], [9.99, 2.53, 4.12], [12.63, 7.05, 5.77], [4.68, 12.38, 13.85], [5.27, 10.17, 10.07], [2.35, 14.17, 11.72], [4.57, 9.71, 7.83], [9.45, 11.27, 11.48], [14.22, 0.13, 6.97], [3.89, 0.17, 3.88], [0.76, 11.52, 8.33], [12.57, 2.07, 0.53], [5.69, 13.34, 3.22], [1.42, 7.5, 1.64], [9.36, 4.28, 9.37], [6.58, 3.43, 13.86], [8.29, 12.11, 9.59], [11.74, 6.67, 7.98], [11.23, 13.6, 2.93], [0.61, 1.14, 12.19], [3.88, 1.35, 10.88], [10.03, 8.38, 1.59], [14.45, 8.45, 3.16], [0.71, 4.58, 10.17], [7.06, 3.56, 9.43], [1.67, 0.78, 8.12], [1.5, 11.14, 0.7], [6.4, 6.36, 11.56], [1.17, 3.87, 0.52], [10.83, 4.67, 3.63], [8.72, 13.12, 5.52], [2.39, 5.08, 4.57], [5.28, 0.35, 7.48], [14.44, 9.0, 10.71], [2.17, 11.23, 4.42], [3.18, 9.76, 11.01], [5.4, 11.36, 6.44], [5.13, 8.56, 3.18], [10.75, 8.74, 8.42], [6.01, 3.41, 5.0]]}}, "density": {"method": "The volume that VASP's r²SCAN+rVV10 gave after the learned potential's quench.", "known_error": "It was about 4% under the measured density in 32 chalcogenide glasses and films.", "g_per_cm3": 4.07}, "thermal_conductivity": {"method": "Calculated by the harmonic theory of Allen and Feldman, in r²SCAN+rVV10 without spin, by our plane-wave PAW DFT code. That relaxed the cell's atoms again at its volume, to 0.003 eV/Å, and found its force constants by perturbation theory, at 300 eV and Γ. They were interpolated to 4×4×4 wavevectors, with the long-ranged forces of the Born charges. A mode's diffusivity sums its couplings to the others by the heat flux, and we gave that sum's delta function a Gaussian's standard deviation of 0.37 meV, which is four spacings of the lower half of the modes. The modes have Bose–Einstein statistics, and the structure is frozen at every temperature. Anharmonicity, the long free paths of sound waves, any electrons' heat and a film's interfaces are left out.", "known_error": "It usually reads low, and it failed its check on changes. For about 35 chalcogenide glasses and films at room temperature, it gave a median of about 0.75 of the measured value, and 0.6 to 1.15 for eight in ten. Most bulk selenides read about 0.7, as did Ge₂Sb₂Te₅, the best-measured film, while one laboratory's films and two Te-rich glasses mostly read high. It followed the changes among bulk Ge–Ga–Se glasses, but among like tellurides it did worse than assuming none. Other temperatures are unchecked, and many such glasses soften or crystallise below 600 K.", "cautions": ["Some of these results are doubtful; see the notes after them."], "at_300_k_w_per_m_k": 0.129, "along_x_y_and_z_at_300_k_w_per_m_k": [0.121, 0.126, 0.14], "by_temperature_w_per_m_k": {"100 K": 0.12, "150 K": 0.125, "200 K": 0.127, "250 K": 0.128, "300 K": 0.129, "400 K": 0.13, "500 K": 0.13, "600 K": 0.13}, "notes_on_the_results": {"cautions": ["In this cell, some interpolated modes away from Γ are imaginary, and are left out."]}}, "dielectric_response": {"method": "Perturbation theory in r²SCAN+rVV10 by our DFT code, on one shifted k-point, with the ions' part from the harmonic modes at Γ. One soft mode can dominate that part in a cell.", "known_error": "These weren't checked against measurements, and defect levels in a quenched cell's gap can inflate them. In 99 chalcogenide cells the electronic constant was a median 6% above that of a method in VASP, and the static one 9%.", "electronic_dielectric_constant": 6.9, "static_dielectric_constant": 8.34, "mean_born_charges_e": {"Ge": 2.39, "S": -0.73, "Se": -0.19}}, "run_times": ["r²SCAN+rVV10 relaxation, perturbation theory with a field and Allen–Feldman sums in our DFT code (100 atoms): 2,163 s on 16 vCPUs (Intel Xeon)."]}